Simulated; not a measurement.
{"formula": "MnHAsO4·H2O", "space_group": "P2_1", "property": "band gap", "method": {"name": "HSE06, without phonons or spin–orbit coupling", "program": "dft", "known_error": "In our tests on eight chalcogenides of divalent manganese, HSE06 missed the measured gap by 0.3 eV on average, and was about 1 eV too narrow in the one oxide."}, "notes": ["The least direct gap is taken within one spin.", "Excitations within a partly filled d shell can absorb light far below this gap.", "Coordinates of k are in the reciprocal axes of the conventional cell.", "The remaining notes are on the crystal's structure and ground state.", "r²SCAN+U+rVV10 can choose the wrong magnetic order, or give one to a crystal that really has none."], "values": {"band_gap_eV": 3.76, "gap_type": "indirect", "valence_top_at": "zone-boundary point k = (0.5, 0, −0.5)", "conduction_bottom_at": "Γ", "least_direct_gap_eV": 4.11, "least_direct_gap_at": "Γ", "sizes_of_the_largest_moments_within_atomic_spheres_μB": {"Mn": 4.27}}, "structure": {"cell": {"a": 6.805, "b": 15.711, "c": 7.93, "beta": 96.41}, "sites": [["Mn", "2a", 0.0717, 0, 0.3886], ["Mn", "2a", 0.188, 0.6163, 0.361], ["Mn", "2a", 0.3249, 0.0966, 0.0931], ["Mn", "2a", 0.4182, 0.4831, 0.1551], ["H", "2a", 0.0322, 0.1877, 0.8948], ["H", "2a", 0.0399, 0.8685, 0.1348], ["H", "2a", 0.131, 0.3702, 0.7462], ["H", "2a", 0.1233, 0.8048, 0.8712], ["H", "2a", 0.1313, 0.7912, 0.3892], ["H", "2a", 0.175, 0.7486, 0.5708], ["H", "2a", 0.3548, 0.2934, 0.6172], ["H", "2a", 0.3776, 0.3082, 0.0982], ["H", "2a", 0.3683, 0.9092, 0.5893], ["H", "2a", 0.3659, 0.2244, 0.3487], ["H", "2a", 0.419, 0.3569, 0.928], ["H", "2a", 0.4548, 0.721, 0.7635], ["As", "2a", 0.0877, 0.9456, 0.7991], ["As", "2a", 0.1694, 0.6378, 0.9083], ["As", "2a", 0.3039, 0.1516, 0.6807], ["As", "2a", 0.4311, 0.46, 0.606], ["O", "2a", 0.014, 0.8766, 0.2533], ["O", "2a", 0.0342, 0.0847, 0.1705], ["O", "2a", 0.0499, 0.8546, 0.9154], ["O", "2a", 0.1164, 0.6802, 0.1041], ["O", "2a", 0.1223, 0.5013, 0.2], ["O", "2a", 0.1106, 0.0977, 0.5822], ["O", "2a", 0.1382, 0.914, 0.6057], ["O", "2a", 0.1984, 0.7438, 0.4517], ["O", "2a", 0.2181, 0.7227, 0.7926], ["O", "2a", 0.235, 0.5247, 0.5679], ["O", "2a", 0.26, 0.185, 0.8748], ["O", "2a", 0.2807, 0.9984, 0.9016], ["O", "2a", 0.3724, 0.3755, 0.7193], ["O", "2a", 0.3682, 0.5746, 0.9483], ["O", "2a", 0.319, 0.2391, 0.551], ["O", "2a", 0.3631, 0.0097, 0.3108], ["O", "2a", 0.4284, 0.3604, 0.0524], ["O", "2a", 0.3994, 0.2137, 0.2328], ["O", "2a", 0.4847, 0.5963, 0.3182], ["O", "2a", 0.4832, 0.4169, 0.4109]], "relaxed_in": "r²SCAN+U+rVV10 (U = 1.7 eV on Mn)", "starting_structure": "a calculated one from the Materials Project"}, "ground_state": {"method": "r²SCAN+U+rVV10", "program": "dft", "energy_above_hull_meV_per_atom": 5, "band_gap_eV": 2.61, "magnetic_order": "ferrimagnetic"}, "notes_on_the_results": {"notes": ["Both edges belong to the spin of the positive moments.", "The remaining notes are on the crystal's structure and ground state.", "Its opposed Mn moments are equal, as in an antiferromagnet, and it counts as ferrimagnetic only because no symmetry relates their sites."]}, "run_times": {"this_property": ["HSE06 single point with band energies (80 atoms, 8 k-points, bands at 4 k-points, spin-polarised): 97 s on 32 vCPUs (AMD EPYC)."]}}